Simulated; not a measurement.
{"formula": "Y2MnNi4P3", "space_group": "P-4m2", "property": "relaxed structure and formation energy", "method": {"name": "r²SCAN", "program": "dft", "known_error": "On magnetic metals in our tests, it missed measured formation enthalpies by 0.08 eV per atom and volumes by 2% on average. Its competing phases and elements may have used any of our builds. Put on one zero, their energies agreed within 0.13 meV per atom in nine of ten, but about one magnetic run in fifty ended in another state."}, "notes": ["A learned potential took the relaxation's first steps, and DFT finished it. No distortion of lower symmetry was looked for, except any that an order of spins or orbitals brings, so the crystal may be unstable against one.", "The hull is built from a list of measured and predicted phases of these elements, in the same method. Most of those were relaxed by a learned potential and then loosely by DFT, which in a few left the potential's cell as it was.", "In our tests the cohesive energies of 22 transition metals missed by 0.4 eV per atom on average, and a compound carries its elements' errors in proportion.", "The states at the Fermi level are averaged over about 0.1 eV.", "A label such as Ni1 counts that element's sites, in the structure's order.", "Our list of phases has no other structure of this formula, so none was compared.", "r²SCAN can give a metal moments that are too large, or that the real one lacks, and can choose the wrong order."], "caution": "Some of these results are doubtful; see the notes after them.", "structure": {"cell": {"a": 3.853, "c": 9.673}, "sites": [["Y", "2g", 0, 0.5, 0.2602], ["Mn", "1a", 0, 0, 0], ["Ni", "1c", 0.5, 0.5, 0.5], ["Ni", "1d", 0, 0, 0.5], ["Ni", "2g", 0, 0.5, 0.8601], ["P", "1b", 0.5, 0.5, 0], ["P", "2g", 0, 0.5, 0.6308]], "relaxed_in": "r²SCAN", "before_relaxation": {"source": "a calculated one from the Alexandria database", "space_group": "P-4m2", "cell": {"a": 3.87, "c": 9.694}, "sites": [["Y", "2g", 0, 0.5, 0.2588], ["Mn", "1a", 0, 0, 0], ["Ni", "1c", 0.5, 0.5, 0.5], ["Ni", "1d", 0, 0, 0.5], ["Ni", "2g", 0, 0.5, 0.8622], ["P", "1b", 0.5, 0.5, 0], ["P", "2g", 0, 0.5, 0.6318]]}}, "values": {"formation_energy_eV_per_atom": -0.961, "energy_above_hull_meV_per_atom": 68, "cohesive_energy_eV_per_atom": 4.99, "band_gap_eV": 0.0, "states_at_fermi_level_per_eV_per_atom": 0.5, "unenhanced_sommerfeld_coefficient_mJ_per_K2_per_mol_of_atoms": 1.18, "density_g_per_cm3": 6.48, "volume_Å3_per_atom": 14.36, "magnetic_order": "antiferromagnetic", "kind_of_order_is_decided_in_this_method": false, "net_moment_μB_per_formula_unit": 0.0, "dimensions_of_bonding": 3, "is_polar": false, "nearest_neighbours_Å": {"Ni–P": 2.22, "Mn–Ni": 2.35, "Y–P": 2.92}, "neighbours": {"Y": "6 P (4 at 2.92 and 2 at 3.17 Å), 8 Ni (4 at 2.96 and 4 at 3.02 Å) and 2 Mn at 3.17 Å [YP₆ trigonal prism; 1 more P at 3.59 Å]", "Mn": "4 Ni at 2.35 Å, 4 P at 2.72 Å and 4 Y at 3.17 Å", "Ni1 and Ni2": "4 P at 2.30 Å, 4 Ni at 2.72 Å and 4 Y at 3.02 Å [NiP₄ tetrahedron]", "Ni3": "3 P (1 at 2.22 and 2 at 2.35 Å), 2 Mn at 2.35 Å and 4 Y at 2.96 Å", "P1": "4 Ni at 2.35 Å, 4 Mn at 2.72 Å and 4 Y at 3.17 Å [distorted PNi₄Mn₄Y₄ cuboctahedron]", "P2": "5 Ni (1 at 2.22 and 4 at 2.30 Å) and 4 Y at 2.92 Å"}, "shortest_distances_of_other_pairs_Å": {"Y–Y": 3.85, "Mn–Mn": 3.85}, "lowest_mixture_of_other_formulas": [{"formula": "Y6Ni20P13", "space_group": "P-6", "share_of_atoms": 0.557, "formation_energy_eV_per_atom": -0.968, "structure_is_from": "the Materials Project"}, {"formula": "MnNi", "space_group": "Pm-3m", "share_of_atoms": 0.2, "formation_energy_eV_per_atom": -0.292, "structure_is_from": "the Materials Project"}, {"formula": "YP", "space_group": "Fm-3m", "share_of_atoms": 0.2, "formation_energy_eV_per_atom": -1.872, "structure_is_from": "the Materials Project"}, {"formula": "YNiP", "space_group": "P6_3/mmc", "share_of_atoms": 0.043, "formation_energy_eV_per_atom": -1.334, "structure_is_from": "the Materials Project"}], "energy_above_that_mixture_meV_per_atom": 68}, "notes_on_the_results": {"notes": ["Through its 6 P, Y shares faces with 2 Y, edges with 2 Y, 2 Mn and 9 Ni, and corners with 8 Y (Y–P–Y 129 to 138°), 4 Mn and 10 Ni. Through its 4 P, Mn shares edges with 4 Y, 4 Mn and 4 Ni, and corners with 8 Y, 4 Mn (Mn–P–Mn 180°) and 8 Ni. Through their 4 P, Ni1 and Ni2 each share edges with 4 Y and 4 Ni, and corners with 8 Y and 8 Ni (Ni–P–Ni 113 to 123°). Through its 3 P, Ni3 shares edges with 5 Y and 2 Mn, and corners with 2 Y, 4 Mn and 10 Ni (Ni–P–Ni 109 to 123°).", "The formation energy is relative to hcp Y (ferromagnetic in r²SCAN, unlike the real metal; the moments lower that metal by about 40 meV per Y atom), antiferromagnetic δ-Mn (lower in r²SCAN than its usual form), ferromagnetic fcc Ni and black P (measured enthalpies usually start from red P or else from white P, which lies higher).", "The magnetic order is undecided, since the lowest states are too close to rank with confidence."]}, "run_times": {"relaxation_and_ground_state": ["The learned potential PET-OMat, first guess at the structure, which DFT may not use (10 atoms): 10 s on 4 vCPUs (AMD EPYC).", "r²SCAN single point, 4 runs (10 atoms, spin-polarised): from 25 s (72 k-points) to 85 s (600 k-points) on 4 vCPUs (Intel Xeon), summing to 3.1 min.", "r²SCAN single point, 11 runs (spin-polarised): from 15 s (20 atoms, 128 k-points, light settings) to 2.6 min (40 atoms, 200 k-points) on 16 vCPUs (Intel Xeon), summing to 8.6 min.", "r²SCAN relaxation, 2 runs (spin-polarised): 27 s (10 atoms, 256 k-points, 6 steps) and 90 s (20 atoms, 144 k-points, 5 steps) on 16 vCPUs (Intel Xeon).", "r²SCAN single point with band energies (20 atoms, 400 k-points, bands at 111 k-points, spin-polarised): 94 s on 16 vCPUs (Intel Xeon).", "Together these used 3.5 vCPU-hours."]}}